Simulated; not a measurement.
{"material": "amorphous Ag₂₀Ge₁₂Si₁₁S₅₇", "nominal_atomic_percent": {"Ag": 20.0, "Ge": 12.0, "S": 57.0, "Si": 11.0}, "how_its_cells_were_made": "The learned potential PET-MAD-S 1.6 cooled 6 melts of about 100 atoms (starting temperature 1500 to 1800 K) at 17 to 20 K/ps, under 1 GPa and with its pressure corrected to DFT's, to 45% of their starting temperature, and then to 300 K in a few ps. VASP, in r²SCAN+rVV10 without spin, then relaxed each glass's atoms and volume at 0 K. The melts were cooled under a load, which was chosen to bring six trial glasses near their measured densities. So fast a quench leaves more disorder than a real glass has, and the composition may really crystallise or unmix.", "cell": "Number 4 of 6. One cell's values scatter about the glass's.", "atoms_in_the_cell": {"Ag": 20, "Ge": 12, "S": 57, "Si": 11}, "structure": {"method": "A learned potential's quench, last relaxed in r²SCAN+rVV10 by our DFT code.", "cubic_cell_side_angstrom": 12.997, "positions_angstrom": {"Ag": [[3.78, 8.41, 9.03], [12.33, 8.73, 4.78], [7.05, 1.77, 8.2], [9.36, 3.66, 5.11], [3.97, 3.84, 8.05], [2.41, 0.96, 3.11], [1.93, 5.08, 5.99], [9.5, 8.78, 4.12], [7.04, 0.57, 3.93], [0.87, 11.69, 1.43], [2.29, 11.71, 10.52], [8.94, 3.91, 8.9], [11.39, 2.41, 8.27], [11.33, 12.04, 3.27], [10.23, 11.91, 7.39], [8.33, 6.43, 5.39], [7.42, 8.67, 1.53], [2.15, 1.66, 7.48], [4.93, 12.89, 10.66], [0.37, 4.4, 1.18]], "Ge": [[6.8, 10.21, 5.61], [11.61, 12.12, 9.57], [11.02, 8.99, 1.1], [12.24, 2.04, 12.08], [7.13, 3.59, 1.63], [10.76, 2.55, 1.9], [0.15, 8.75, 9.56], [12.38, 1.98, 5.09], [9.85, 10.85, 11.08], [1.06, 6.4, 9.88], [2.9, 5.68, 2.67], [9.36, 8.68, 10.02]], "S": [[10.46, 1.4, 6.05], [6.75, 5.03, 12.94], [6.99, 10.72, 3.42], [12.91, 10.53, 10.89], [11.11, 8.36, 8.46], [5.2, 8.8, 6.31], [8.61, 7.29, 11.58], [5.01, 7.97, 11.16], [2.31, 2.85, 1.39], [5.33, 3.78, 2.97], [4.43, 10.85, 9.31], [11.94, 7.74, 12.44], [12.16, 0.82, 0.92], [8.11, 12.33, 8.68], [7.79, 2.52, 10.56], [0.35, 3.17, 6.74], [9.03, 0.9, 0.85], [2.75, 6.13, 8.5], [9.69, 5.36, 7.13], [12.19, 10.89, 6.18], [0.75, 6.77, 2.17], [2.08, 9.21, 12.9], [3.36, 9.88, 3.1], [6.72, 7.09, 3.63], [4.41, 3.64, 10.77], [12.73, 6.64, 5.97], [8.91, 9.91, 6.12], [4.35, 1.02, 8.41], [12.43, 9.95, 2.53], [10.97, 1.22, 10.41], [5.39, 10.18, 0.6], [4.3, 6.89, 1.23], [12.22, 5.21, 9.33], [9.54, 0.68, 2.99], [12.04, 3.58, 3.52], [1.68, 5.83, 11.94], [4.5, 1.93, 11.95], [0.43, 0.26, 4.28], [4.73, 0.14, 2.83], [1.21, 2.34, 11.07], [6.64, 5.49, 9.42], [3.13, 6.94, 4.71], [0.7, 12.81, 8.63], [7.55, 8.66, 8.76], [3.58, 2.96, 5.55], [7.16, 2.4, 5.73], [2.74, 11.79, 6.12], [6.07, 12.18, 6.35], [7.1, 1.42, 0.9], [9.75, 10.67, 0.3], [2.56, 12.58, 12.88], [9.7, 7.56, 2.08], [9.05, 4.1, 2.57], [1.56, 9.28, 7.89], [8.08, 12.17, 10.7], [5.81, 5.38, 6.34], [11.21, 3.83, 12.93]], "Si": [[6.52, 4.1, 11.03], [4.32, 12.06, 7.56], [0.92, 7.42, 0.18], [3.75, 8.89, 1.23], [11.52, 6.28, 7.59], [0.97, 11.24, 7.2], [6.81, 7.42, 10.36], [2.44, 1.67, 12.7], [5.55, 3.58, 5.11], [5.01, 11.13, 2.56], [5.22, 7.03, 5.07]]}}, "density": {"method": "The volume that VASP's r²SCAN+rVV10 gave after the learned potential's quench.", "known_error": "It was about 4% under the measured density in 32 chalcogenide glasses and films.", "g_per_cm3": 3.91}, "thermal_conductivity": {"method": "Calculated by the harmonic theory of Allen and Feldman, in r²SCAN+rVV10 without spin, by our plane-wave PAW DFT code. That relaxed the cell's atoms again at its volume, to 0.003 eV/Å, and found its force constants by perturbation theory, at 420 eV and Γ. They were interpolated to 4×4×4 wavevectors. The long-ranged forces of the Born charges are left out in this cell, where the filled and empty levels at that k-point, which may be a defect's, lie within 0.5 eV, and the levels there are smeared by 0.05 eV. A mode's diffusivity sums its couplings to the others by the heat flux, and we gave that sum's delta function a Gaussian's standard deviation of 0.6 meV, which is four spacings of the lower half of the modes. The modes have Bose–Einstein statistics, and the structure is frozen at every temperature. Anharmonicity, the long free paths of sound waves, any electrons' heat and a film's interfaces are left out.", "known_error": "It usually reads low, and it failed its check on changes. For about 35 chalcogenide glasses and films at room temperature, it gave a median of about 0.75 of the measured value, and 0.6 to 1.15 for eight in ten. Most bulk selenides read about 0.7, as did Ge₂Sb₂Te₅, the best-measured film, while one laboratory's films and two Te-rich glasses mostly read high. It followed the changes among bulk Ge–Ga–Se glasses, but among like tellurides it did worse than assuming none. Other temperatures are unchecked, and many such glasses soften or crystallise below 600 K.", "cautions": ["Some of these results are doubtful; see the notes after them."], "at_300_k_w_per_m_k": 0.24, "along_x_y_and_z_at_300_k_w_per_m_k": [0.264, 0.226, 0.231], "by_temperature_w_per_m_k": {"100 K": 0.197, "150 K": 0.22, "200 K": 0.231, "250 K": 0.237, "300 K": 0.24, "400 K": 0.244, "500 K": 0.246, "600 K": 0.247}, "notes_on_the_results": {"cautions": ["In this cell, some interpolated modes away from Γ are imaginary, and are left out."]}}, "run_times": ["r²SCAN+rVV10 relaxation, perturbation theory and Allen–Feldman sums in our DFT code (100 atoms): 626 s on 16 vCPUs (AMD EPYC)."]}